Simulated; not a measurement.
{"property": "capture of carriers at a defect's level", "host": "Hf₀.₅Zr₀.₅O₂ in hafnia's polar orthorhombic form, with Hf and Zr in alternate (001) planes", "formula": "HfZrO4", "space_group": "Pc", "defect": "Al on a site of Zr next to Ta on a site of Hf", "symbol": "Al_Zr–Ta_Hf", "level": "(+1/0)", "series": ["Capture at the levels of Al_Zr–Ta_Hf in Hf₀.₅Zr₀.₅O₂ in hafnia's polar orthorhombic form, with Hf and Zr in alternate (001) planes", "Capture at the (+1/0) level of Al_Zr in Hf₀.₅Zr₀.₅O₂ in hafnia's polar orthorhombic form, with Hf and Zr in alternate (001) planes, alone and with a neighbouring defect", "Capture at the (+1/0) level of Ta_Hf in Hf₀.₅Zr₀.₅O₂ in hafnia's polar orthorhombic form, with Hf and Zr in alternate (001) planes, alone and with a neighbouring defect"], "method": "Every value is calculated by DFT, and not measured, in our plane-wave PAW DFT code. Each is under its method's name: the screened hybrid HSE06; DD-r²SCAN, which is r²SCAN with a share of 1/ε∞ = 0.205 of unscreened exact exchange; the middle-range hybrid HISS; or plain r²SCAN, whose gap is too narrow. The cell has 144 sites, on r²SCAN's lattice, with one mean-value k-point and smooth cutoffs centred on 510 eV (HSE06 and HISS) and 540 eV (DD-r²SCAN and r²SCAN). Each charge's start came from a search of many sites, shapes and spins in r²SCAN and HSE06, on an earlier build. HSE06 relaxed those starts. To find two states that a downhill path joins, one charge's structure is then given the other charge and relaxed. Each method relaxed both states at those spins, and followed each along the line through the minima, with closed shells kept unpolarised. Lower electronic states were searched for at both minima's structures, and not at the other points. The points take a looser SCF tolerance than the default, which moved a test's energy by under 0.2 meV. Where the carrier leaves its orbital on the defect, the difference of the two curves is extended as a straight line. Levels have Kumagai and Oba's correction (Phys. Rev. B 89, 195205), and count from that method's own band edges. The ions beyond the cell are added, as a second vibration that a point charge displaces, to the relaxation energies, Huang–Rhys factors, light, barriers and cross-sections. Cross-sections follow Alkauskas, Yan and Van de Walle (Phys. Rev. B 90, 075202), on each method's anharmonic curves. All take HSE06's electron–phonon coupling with the bands within 26 meV of the edge, uncorrected for the cell's charge, and a point charge's Sommerfeld factor at HSE06's harmonic mean mass. That analysis is by our own code. There is no spin–orbit coupling, dispersion term, vibrational entropy or narrowing of the gap by vibrations.", "lab_check": {"result": "This kind missed most of the marks that were set before it was compared with measurements. Only its levels passed. The figures are HSE06's, mostly for Si, Ge and GaN, and no gate oxide or silicon nitride was checked.", "levels": "Passed in HSE06 and DD-r²SCAN, and missed in the other two. 55 of 57 were found, and missed by 0.13 eV on average (10% of the gap), and by up to 0.67. DD-r²SCAN's missed by 0.13, HISS's by 0.18 and r²SCAN's by 0.28. Differences within a host missed by 0.14 eV, which is 90% of their mean size, though those over 0.2 eV had the right sign in 93% of pairs. The only three in oxides (Ga₂O₃ and ZnO) were all about 0.4 eV too shallow (34 to 71% of their depth). HSE06's gaps of GaN and AlN are 8% too narrow, and the other hybrids' 5 to 16% too wide. Oxides' gaps may be further off.", "relaxation_energies": "Missed. 20 were too large by 0.17 eV on average (53% of the measured mean), as an offset and not a factor, and the other hybrids' were larger still. In GaN about 0.07 eV of that comes from how the measured ones are defined. Changes within a host were good to 28%, and those over 0.1 eV had the right sign in 96% of pairs. Ten phonon energies were 37% too low, largely as they leave out the ions beyond the cell.", "light": "Missed. All 16 energies were too low, by 0.45 eV on average (17%; DD-r²SCAN's missed by 12% and HISS's by 11%) and by up to 1.3 in ZnO, though changes over 0.2 eV within a host all had the right sign. Ten widths in GaN were within 11% on average, but their order was unreliable.", "cross_sections": "Missed badly. 30 of 44 got a value. The 16 that release under three times their relaxation energy were off by a median factor of 10, and by up to 10⁵. The other 14 were off by a median factor of about 6,000, and by up to 10¹⁰ or more, nearly all too low, as were all 7 at attractive centres.", "barriers": "Missed. The cross-sections' own had a value for only 11, which missed by 0.02 eV on average, or as much as their size. Of the 16 classical barriers on the curves, 8 were under 0.1 eV, and the rest were 0.12 to 2.3 eV. So a high barrier or a small cross-section here doesn't show that the real capture is slow."}, "known_error": "A random sample, of 69 levels of 25 defects, was repeated in HSE06 in a cell about twice as large, at one k-point. In gaps over 2 eV the levels moved by 0.3% of the gap on average, the relaxation energies by 1.5% of their mean and the barriers by 5% of theirs. In narrower gaps those were 1.3%, 7% and 27%, the last mostly in a few cases. Cross-sections typically moved under twofold, but at worst by over 10⁵ (in Ge). By the later, fuller set of those repeats, about one in nine distances between the minima, and one in seven Huang–Rhys factors, moved by 10% or more. Searching 26 crossings in all coordinates changed their barriers by about 20% of their mean, and lowered 5 by over 0.1 eV. In a small cell, VASP's HSE06 repeated 172 sums of the two relaxation energies to 0.3% of their mean in the wider gaps, and to 0.5% in the narrower. In one more it ended in another electronic state, and was 55% higher. A barrier that rests on an extended curve is rough. Searching 61 defects again, with three times the random moves, found a lower state at 7 of their 183 stable charges (4%).", "definitions": "Q is the mass-weighted distance along the straight line from the higher charge's minimum (x = 0) to the lower's (x = 1). A charge's relaxation energy is its energy at the other's structure above its own minimum. Its phonon energy is from the cell's curvature along Q about that minimum, and its Huang–Rhys factor counts the phonons in its relaxation. A barrier on the curves is the least classical energy at which the two states meet, with the carrier at its band's edge. Tunnelling or a crossing off the line can make a real activation energy far lower, and a repulsive centre's field adds to it. Marcus's is (released − λ)²/4λ, for the mean relaxation energy λ, where the two are within twofold. A capture is inverted if it releases more than the final charge's relaxation energy. Light's energies are vertical ones, between the level and that band's edge. They're given where they lie in the gap and both charges keep the carrier on the defect, and don't show that it glows. A width is at half height, for a Gaussian. It takes one vibration along the line for all those in the cell, and so is narrower than they would give wherever soft and stiff ones both take part. A cross-section is for direct capture by many phonons alone, into one final structure, and is the coefficient over √(3kT/m), with the density-of-states mass. It leaves out capture through excited or hydrogen-like states, other vibrations, Auger capture and light, so a real one can be far larger. The carrier is taken to be in its band, though many oxides trap holes by themselves. A host's atom between the sites, with an empty site beside it, has sometimes just swung aside by about 1 Å, with its bonds whole. A small v is a vacancy.", "notes_with_values_in_HSE06_unless_they_name_another_method": ["In this host HSE06 traps a hole with no defect, about 0.35 eV from its band's edge. So a defect binds one only by as much as its level is deeper than that.", "Some of these results are doubtful; see the notes after them."], "band_gap_eV": {"HSE06": 5.62, "DD-r²SCAN": 6.33, "HISS": 6.49, "r²SCAN": 4.47}, "level_above_valence_band_eV": {"HSE06": 0.9, "DD-r²SCAN": 1.33, "HISS": 1.47, "r²SCAN": 0.23}, "distance_between_the_minima_u½Å": {"HSE06": 3.26, "DD-r²SCAN": 3.34, "HISS": 3.4, "r²SCAN": 2.8}, "longest_move_of_an_atom_Å": {"HSE06": 0.2, "DD-r²SCAN": 0.21, "HISS": 0.23, "r²SCAN": 0.2}, "part_of_each_relaxation_energy_from_ions_beyond_the_cell_eV": 0.29, "states": [{"charge": 1, "net_spin_μB": 1, "structure_in_HSE06": "One Ta lies on a 7-fold site of Hf, with 7 O at 1.93 to 2.22 Å. One Al lies 0.36 Å from a 7-fold site of Zr, with 6 O at 1.91 to 1.98 Å. Those two atoms are 4.29 Å apart.", "relaxation_is_a_rough_one_from_an_extended_curve_in": "HSE06 and r²SCAN", "relaxation_energy_eV": {"HSE06": 1.31, "DD-r²SCAN": 1.39, "HISS": 1.59, "r²SCAN": 1.0}, "phonon_energy_meV": {"HSE06": 29, "DD-r²SCAN": 29, "HISS": 30, "r²SCAN": 28}, "Huang_Rhys_factor": {"HSE06": 39.0, "DD-r²SCAN": 41.0, "HISS": 46.0, "r²SCAN": 29.0}}, {"charge": 0, "net_spin_μB": 0, "structure_in_HSE06": "One Ta lies on a 7-fold site of Hf, with 7 O at 1.93 to 2.26 Å. One Al lies on a 7-fold site of Zr, with 6 O at 1.90 to 2.11 Å. Those two atoms are 4.20 Å apart.", "relaxation_energy_eV": {"HSE06": 1.54, "DD-r²SCAN": 1.56, "HISS": 1.64, "r²SCAN": 1.36}, "phonon_energy_meV": {"HSE06": 34, "DD-r²SCAN": 33, "HISS": 33, "r²SCAN": 36}, "Huang_Rhys_factor": {"HSE06": 40.0, "DD-r²SCAN": 42.0, "HISS": 44.0, "r²SCAN": 33.0}}], "electron_capture": {"reaction": "Al_Zr–Ta_Hf(+1) + e⁻ → Al_Zr–Ta_Hf(0)", "centre": "attractive", "energy_released_eV": {"HSE06": 4.71, "DD-r²SCAN": 5.0, "HISS": 5.03, "r²SCAN": 4.23}, "Marcus's_barrier_eV": {"HSE06": 1.9, "DD-r²SCAN": 2.1, "HISS": 1.81, "r²SCAN": 1.97}, "emitted_light_eV": {"HSE06": 3.18, "DD-r²SCAN": 3.44, "HISS": 3.39, "r²SCAN": 2.87}, "its_width_at_0_K_eV": {"HSE06": 0.58, "DD-r²SCAN": 0.58, "HISS": 0.59, "r²SCAN": 0.59}, "doubts_on_the_cross_section": "In HSE06 the capture releases over three times its relaxation energy, where one vibration gives far too little, and other routes usually take over. An attractive centre often captures much faster through its hydrogen-like states.", "direct_multiphonon_cross_section_at_300_K_cm²": {"HSE06": "under 1e-24", "DD-r²SCAN": "under 1e-24", "HISS": "under 1e-24", "r²SCAN": "under 1e-24"}, "in_HSE06": {"coupling_eV_per_u½Å": 0.0074, "coupling_taken_at": "Al_Zr–Ta_Hf(+1)", "Sommerfeld_factor_at_300_K": 9.2}}, "hole_capture": {"reaction": "Al_Zr–Ta_Hf(0) + h⁺ → Al_Zr–Ta_Hf(+1)", "centre": "neutral", "energy_released_eV": {"HSE06": 0.9, "DD-r²SCAN": 1.33, "HISS": 1.47, "r²SCAN": 0.23}, "barrier_rests_on_an_extended_curve_in": "HSE06, DD-r²SCAN and r²SCAN", "barrier_on_the_curves_eV": {"HSE06": 0.04, "DD-r²SCAN": 0.0, "HISS": 0.0}, "Marcus's_barrier_eV": {"HSE06": 0.05, "DD-r²SCAN": 0.0, "HISS": 0.0, "r²SCAN": 0.19}, "absorbed_light_that_frees_the_carrier_eV": {"HSE06": 2.44, "DD-r²SCAN": 2.9, "HISS": 3.1, "r²SCAN": 1.6}, "doubts_on_the_cross_section": "A value over 1.7e-14 cm² passes what s-wave scattering allows at 300 K, so it only shows that the capture is very fast.", "direct_multiphonon_cross_section_at_300_K_cm²": {"HSE06": 8.1e-15, "DD-r²SCAN": 2.9e-14, "HISS": 2.8e-14, "r²SCAN": 4.7e-17}, "its_range_among_the_hybrids_in_decades": 0.6, "in_HSE06": {"coupling_eV_per_u½Å": 0.031, "coupling_taken_at": "Al_Zr–Ta_Hf(+1)", "Sommerfeld_factor_at_300_K": 1.0, "coefficient_at_300_K_cm³_per_s": 6e-08, "cross_section_cm²": {"150 K": 9.1e-15, "450 K": 7.5e-15}, "its_activation_energy_near_300_K_eV": 0.0}}, "agreement_between_methods": {"the_level_lies": {"in the gap's lower half": "HSE06, DD-r²SCAN, HISS and r²SCAN"}, "the_lower_barrier_on_the_curves_is": {"the hole's": "HSE06, DD-r²SCAN, HISS and r²SCAN"}, "the_electron's_capture_is": {"inverted": "HSE06, DD-r²SCAN, HISS and r²SCAN"}, "the_hole's_capture_is": {"not inverted": "HSE06, DD-r²SCAN, HISS and r²SCAN"}, "range_of_λ_among_the_hybrids_as_percent_of_its_mean": 13}, "atoms_in_HSE06": {"orbital_that_takes_the_carrier": "By Löwdin's projections at x = 0.5 and one k-point, which can make like atoms differ, it has 67% on O6 (mostly p), 12% on O8 (mostly p) and 6% on O10 (mostly p), and 2% on the half of the atoms that is furthest from the defect.", "bonds_and_near_distances_that_change_most_Å_from_+1_to_0": ["Zr2–O6 2.481 → 2.172", "Hf1–O6 2.324 → 2.127", "O3–Al1 1.941 → 2.112", "O14–Hf1 2.210 → 2.355", "Zr1–O10 2.336 → 2.231", "Zr2–O13 2.055 → 2.156"], "columns": "atom | place at x = 0, in Å from the defect's middle | move to x = 1, in Å | moments at x = 0 and 1, in μB | Bader charges likewise", "nearest_atoms": ["Ta1 | 1.62 -0.01 -1.41 | 0.03 0.00 0.01 | 0.00 0.00 | 3.11 3.11", "Al1 | -1.62 0.01 1.41 | 0.07 -0.17 -0.08 | 0.01 0.00 | 2.59 2.59", "O1 | -1.93 -1.04 2.98 | -0.01 -0.02 -0.02 | 0.01 0.00 | -1.47 -1.47", "O2 | 0.72 -1.60 -2.05 | 0.04 0.01 0.00 | 0.01 0.00 | -1.32 -1.33", "O3 | -2.66 1.27 2.45 | 0.01 -0.01 -0.02 | 0.00 0.00 | -1.46 -1.43", "O4 | 0.47 1.10 -0.30 | 0.03 0.00 -0.01 | 0.01 0.00 | -1.29 -1.29", "O5 | -0.12 0.92 2.27 | 0.03 -0.04 -0.01 | 0.00 0.00 | -1.47 -1.46", "O6 | -0.64 -1.41 0.47 | 0.10 -0.16 0.03 | 0.77 0.00 | -0.94 -1.47", "O8 | -3.04 -1.05 0.52 | -0.07 0.00 -0.02 | 0.11 0.00 | -1.38 -1.44", "O9 | 2.59 1.28 -2.62 | 0.00 -0.01 0.00 | 0.00 0.00 | -1.35 -1.35", "O11 | 3.31 -1.02 -2.07 | 0.03 0.00 -0.01 | 0.00 0.00 | -1.36 -1.36", "O12 | 0.04 0.92 -2.66 | -0.01 0.00 -0.01 | 0.00 0.00 | -1.36 -1.37", "Zr1 | 3.94 -0.04 1.17 | 0.01 0.00 -0.01 | 0.00 0.00 | 2.74 2.74", "Zr2 | 1.32 -2.72 1.24 | -0.10 0.09 -0.05 | 0.00 0.00 | 2.73 2.74", "Hf1 | -1.06 -2.72 -1.40 | 0.03 0.07 0.13 | 0.00 0.00 | 2.78 2.78", "O13 | 2.64 -3.74 2.44 | -0.02 0.02 -0.02 | 0.00 0.00 | -1.37 -1.39", "O14 | -2.61 -3.72 -2.61 | -0.02 -0.01 0.00 | 0.00 0.00 | -1.38 -1.38"]}, "curves_in_HSE06": {"columns": "x | Q in u½Å | the cell's energy in eV above its own minimum, of Al_Zr–Ta_Hf(+1) | of Al_Zr–Ta_Hf(0). Brackets mark a point that the curve leaves out, as one charge's electrons are changing their state there or before it, and a dash one that wasn't obtained.", "points": ["-1.54 | -5.01 | 2.615 | 7.089", "-1.14 | -3.71 | 1.409 | 5.159", "-0.75 | -2.45 | 0.604 | 3.553", "-0.36 | -1.18 | 0.141 | 2.231", "0.00 | 0.00 | 0.000 | 1.250", "0.25 | 0.81 | 0.065 | 0.726", "0.50 | 1.63 | 0.260 | 0.335", "0.75 | 2.44 | 0.575 | 0.087", "1.00 | 3.26 | (0.944) | 0.000", "1.32 | 4.30 | (1.125) | 0.159", "1.61 | 5.26 | – | 0.624", "1.90 | 6.18 | – | 1.428", "2.18 | 7.09 | – | 2.634"]}, "repeats": {"HSE06_in_96_sites_at_one_k_point": {"note": "A relaxation energy is a rough one, from an extended curve.", "level_above_valence_band_eV": 0.92, "distance_u½Å": 3.21, "relaxation_energies_eV": [1.31, 1.52], "barriers_eV": {"electron": 1.88, "hole": 0.04}}}, "host_crystal": {"primitive_cell_Å": ["0.0000 5.0511 0.0000", "-0.0077 0.0000 5.0781", "5.2654 0.0000 -0.0080"], "supercell_matrix": [[-2, 1, -1], [1, -2, -1], [-1, -2, 1]], "nearest_image_Å": 12.5, "means_over_directions_in_r²SCAN": {"optical_permittivity": 4.88, "static_permittivity": 23.6, "mean_longitudinal_optical_phonon_meV": 83}, "masses_of_one_band_and_valley_in_HSE06": {"electron": {"density_of_states": 1.8, "harmonic_mean": 1.8}, "hole": {"density_of_states": 2.5, "harmonic_mean": 1.7}}}, "notes_on_the_results": {"notes_with_values_in_HSE06_unless_they_name_another_method": ["The search for starts, in HSE06 or r²SCAN, met a state well under its own lowest Al_Zr–Ta_Hf(+1), at this charge or another, in which the host had rearranged further or another defect had formed. That state wasn't taken as a start.", "In DD-r²SCAN the carrier changes its orbital on the defect between the minima. The curves keep to one orbital, so barriers beyond that change are less sure."]}, "run_times": ["HSE06 relaxation and search for lower electronic states in our DFT code, 3 runs (144 atoms): 28 to 38 s each on one H100.", "HSE06 in our DFT code: both charges' relaxations, the points of both curves, and the searches for lower electronic states, 2 runs (96 to 144 atoms): 141 to 216 s each on one H100.", "HSE06 relaxation of the perfect supercell, and band edges in the primitive cell, in our DFT code, 2 runs (96 to 144 atoms): 12 to 24 s each on one H200.", "HSE06 electron–phonon couplings with the band edges in our DFT code (144 atoms): 144 s on one H100.", "DD-r²SCAN in our DFT code: both charges' relaxations, the points of both curves, and the searches for lower electronic states (144 atoms): 292 s on one H100.", "DD-r²SCAN relaxation of the perfect supercell, and band edges in the primitive cell, in our DFT code (144 atoms): 24 s on one H200.", "HISS in our DFT code: both charges' relaxations, the points of both curves, and the searches for lower electronic states (144 atoms): 302 s on one H100.", "HISS relaxation of the perfect supercell, and band edges in the primitive cell, in our DFT code (144 atoms): 34 s on one H200.", "r²SCAN in our DFT code: both charges' relaxations, the points of both curves, and the searches for lower electronic states (144 atoms): 1,130 s on 32 vCPUs (Intel Xeon 6975P-C).", "r²SCAN relaxation of the perfect supercell, and band edges in the primitive cell, in our DFT code (144 atoms): 17 s on 32 vCPUs (AMD EPYC)."]}